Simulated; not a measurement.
{"property": "capture of carriers at a defect's level", "host": "rutile GeO₂", "formula": "GeO2", "space_group": "P4_2/mnm", "defect": "Fe on a site of Ge", "symbol": "Fe_Ge", "level": "(0/-1)", "method": "Every value is calculated by DFT, and not measured, in our plane-wave PAW DFT code. Each is under its method's name: the screened hybrid HSE06; DD-r²SCAN, which is r²SCAN with a share of 1/ε∞ = 0.249 of unscreened exact exchange; the middle-range hybrid HISS; or plain r²SCAN, whose gap is too narrow. The cell has 144 sites, on r²SCAN's lattice, with one mean-value k-point and smooth cutoffs centred on 510 eV (HSE06 and HISS) and 540 eV (DD-r²SCAN and r²SCAN). Each charge's start came from a search of many sites, shapes and spins in r²SCAN and HSE06. HSE06 relaxed those starts. To find two states that a downhill path joins, one charge's structure is then given the other charge and relaxed. Each method relaxed both states at those spins, and followed each along the line through the minima, with closed shells kept unpolarised. Lower electronic states were searched for at both minima's structures, and not at the other points. The points take a looser SCF tolerance than the default, which moved a test's energy by under 0.2 meV. Where the carrier leaves its orbital on the defect, the difference of the two curves is extended as a straight line. Levels have Kumagai and Oba's correction (Phys. Rev. B 89, 195205), and count from that method's own band edges. The ions beyond the cell are added, as a second vibration that a point charge displaces, to the relaxation energies, Huang–Rhys factors, light, barriers and cross-sections. Cross-sections follow Alkauskas, Yan and Van de Walle (Phys. Rev. B 90, 075202), on each method's anharmonic curves. All take HSE06's electron–phonon coupling with the bands within 26 meV of the edge, uncorrected for the cell's charge, and a point charge's Sommerfeld factor at HSE06's harmonic mean mass. That analysis is by our own code. There is no spin–orbit coupling, dispersion term, vibrational entropy or narrowing of the gap by vibrations.", "lab_check": {"result": "This kind missed most of the marks that were set before it was compared with measurements. Only its levels passed. The figures are HSE06's, mostly for Si, Ge and GaN, and no gate oxide or silicon nitride was checked.", "levels": "Passed in HSE06 and DD-r²SCAN, and missed in the other two. 55 of 57 were found, and missed by 0.13 eV on average (10% of the gap), and by up to 0.67. DD-r²SCAN's missed by 0.13, HISS's by 0.18 and r²SCAN's by 0.28. Differences within a host missed by 0.14 eV, which is 90% of their mean size, though those over 0.2 eV had the right sign in 93% of pairs. The only three in oxides (Ga₂O₃ and ZnO) were all about 0.4 eV too shallow (34 to 71% of their depth). HSE06's gaps of GaN and AlN are 8% too narrow, and the other hybrids' 5 to 16% too wide. Oxides' gaps may be further off.", "relaxation_energies": "Missed. 20 were too large by 0.17 eV on average (53% of the measured mean), as an offset and not a factor, and the other hybrids' were larger still. In GaN about 0.07 eV of that comes from how the measured ones are defined. Changes within a host were good to 28%, and those over 0.1 eV had the right sign in 96% of pairs. Ten phonon energies were 37% too low, largely as they leave out the ions beyond the cell.", "light": "Missed. All 16 energies were too low, by 0.45 eV on average (17%; DD-r²SCAN's missed by 12% and HISS's by 11%) and by up to 1.3 in ZnO, though changes over 0.2 eV within a host all had the right sign. Ten widths in GaN were within 11% on average, but their order was unreliable.", "cross_sections": "Missed badly. 30 of 44 got a value. The 16 that release under three times their relaxation energy were off by a median factor of 10, and by up to 10⁵. The other 14 were off by a median factor of about 6,000, and by up to 10¹⁰ or more, nearly all too low, as were all 7 at attractive centres.", "barriers": "Missed. The cross-sections' own had a value for only 11, which missed by 0.02 eV on average, or as much as their size. Of the 16 classical barriers on the curves, 8 were under 0.1 eV, and the rest were 0.12 to 2.3 eV. So a high barrier or a small cross-section here doesn't show that the real capture is slow."}, "known_error": "A random sample, of 69 levels of 25 defects, was repeated in HSE06 in a cell about twice as large, at one k-point. In gaps over 2 eV the levels moved by 0.3% of the gap on average, the relaxation energies by 1.5% of their mean and the barriers by 5% of theirs. In narrower gaps those were 1.3%, 7% and 27%, the last mostly in a few cases. Cross-sections typically moved under twofold, but at worst by over 10⁵ (in Ge). By the later, fuller set of those repeats, about one in nine distances between the minima, and one in seven Huang–Rhys factors, moved by 10% or more. Searching 26 crossings in all coordinates changed their barriers by about 20% of their mean, and lowered 5 by over 0.1 eV. In a small cell, VASP's HSE06 repeated 172 sums of the two relaxation energies to 0.3% of their mean in the wider gaps, and to 0.5% in the narrower. In one more it ended in another electronic state, and was 55% higher. A barrier that rests on an extended curve is rough. Searching 47 defects again, with three times the random moves, found a state that was over 0.1 eV lower at 5 of their 154 stable charges (3%), all in oxides.", "definitions": "Q is the mass-weighted distance along the straight line from the higher charge's minimum (x = 0) to the lower's (x = 1). A charge's relaxation energy is its energy at the other's structure above its own minimum. Its phonon energy is from the cell's curvature along Q about that minimum, and its Huang–Rhys factor counts the phonons in its relaxation. A barrier on the curves is the least classical energy at which the two states meet, with the carrier at its band's edge. Tunnelling or a crossing off the line can make a real activation energy far lower, and a repulsive centre's field adds to it. Marcus's is (released − λ)²/4λ, for the mean relaxation energy λ, where the two are within twofold. A capture is inverted if it releases more than the final charge's relaxation energy. Light's energies are vertical ones, between the level and that band's edge. They're given where they lie in the gap and both charges keep the carrier on the defect, and don't show that it glows. A width is at half height, for a Gaussian. It takes one vibration along the line for all those in the cell, and so is narrower than they would give wherever soft and stiff ones both take part. A cross-section is for direct capture by many phonons alone, into one final structure, and is the coefficient over √(3kT/m), with the density-of-states mass. It leaves out capture through excited or hydrogen-like states, other vibrations, Auger capture and light, so a real one can be far larger. The carrier is taken to be in its band, though many oxides trap holes by themselves. A host's atom between the sites, with an empty site beside it, has sometimes just swung aside by about 1 Å, with its bonds whole. A small v is a vacancy.", "notes_with_values_in_HSE06_unless_they_name_another_method": ["Some of these results are doubtful; see the notes after them."], "band_gap_eV": {"HSE06": 3.77, "DD-r²SCAN": 5.0, "HISS": 5.04, "r²SCAN": 2.5}, "level_above_valence_band_eV": {"HSE06": 1.79, "DD-r²SCAN": 2.12, "HISS": 1.95, "r²SCAN": 1.66}, "distance_between_the_minima_u½Å": {"HSE06": 1.24, "DD-r²SCAN": 1.28, "HISS": 1.31, "r²SCAN": 1.15}, "longest_move_of_an_atom_Å": {"HSE06": 0.13, "DD-r²SCAN": 0.14, "HISS": 0.14, "r²SCAN": 0.12}, "part_of_each_relaxation_energy_from_ions_beyond_the_cell_eV": 0.32, "states": [{"charge": 0, "net_spin_μB": 2, "structure_in_HSE06": "One Fe lies on a 6-fold site of Ge, with 6 O at 1.87 to 1.88 Å.", "relaxation_energy_eV": {"HSE06": 1.05, "DD-r²SCAN": 1.1, "HISS": 1.15, "r²SCAN": 0.94}, "phonon_energy_meV": {"HSE06": 64, "DD-r²SCAN": 65, "HISS": 65, "r²SCAN": 64}, "Huang_Rhys_factor": {"HSE06": 15.0, "DD-r²SCAN": 16.0, "HISS": 16.0, "r²SCAN": 13.0}}, {"charge": -1, "net_spin_μB": 3, "structure_in_HSE06": "One Fe lies on a 6-fold site of Ge, with 6 O at 1.90 to 2.01 Å.", "relaxation_energy_eV": {"HSE06": 1.14, "DD-r²SCAN": 1.2, "HISS": 1.26, "r²SCAN": 1.0}, "phonon_energy_meV": {"HSE06": 66, "DD-r²SCAN": 67, "HISS": 67, "r²SCAN": 65}, "Huang_Rhys_factor": {"HSE06": 16.0, "DD-r²SCAN": 17.0, "HISS": 18.0, "r²SCAN": 14.0}}], "electron_capture": {"reaction": "Fe_Ge(0) + e⁻ → Fe_Ge(-1)", "centre": "neutral", "energy_released_eV": {"HSE06": 1.98, "DD-r²SCAN": 2.88, "HISS": 3.08, "r²SCAN": 0.84}, "barrier_on_the_curves_eV": {"r²SCAN": 0.01}, "Marcus's_barrier_eV": {"HSE06": 0.18, "DD-r²SCAN": 0.65, "HISS": 0.73, "r²SCAN": 0.0}, "emitted_light_eV": {"HSE06": 0.84, "DD-r²SCAN": 1.68, "HISS": 1.82}, "its_width_at_0_K_eV": {"DD-r²SCAN": 0.72, "HISS": 0.73}, "absorbed_light_that_frees_the_carrier_eV": {"HSE06": 3.04, "DD-r²SCAN": 3.98, "HISS": 4.24, "r²SCAN": 1.79}, "doubts_on_the_cross_section": "With the coupling at Fe_Ge(0) instead, HSE06 gives 1e-16 cm².", "direct_multiphonon_cross_section_at_300_K_cm²": {"HSE06": 1.8e-19, "DD-r²SCAN": 2.5e-22, "HISS": 8.6e-23, "r²SCAN": 1.9e-18}, "its_range_among_the_hybrids_in_decades": 3.3, "in_HSE06": {"coupling_eV_per_u½Å": 0.0015, "coupling_taken_at": "Fe_Ge(-1)", "Sommerfeld_factor_at_300_K": 1.0, "coefficient_at_300_K_cm³_per_s": 4e-12, "cross_section_cm²": {"150 K": 1.9e-19, "450 K": 2.2e-19}, "its_activation_energy_near_300_K_eV": 0.01}}, "hole_capture": {"reaction": "Fe_Ge(-1) + h⁺ → Fe_Ge(0)", "centre": "attractive", "energy_released_eV": {"HSE06": 1.79, "DD-r²SCAN": 2.12, "HISS": 1.95, "r²SCAN": 1.66}, "Marcus's_barrier_eV": {"HSE06": 0.11, "DD-r²SCAN": 0.2, "HISS": 0.12, "r²SCAN": 0.12}, "emitted_light_eV": {"HSE06": 0.73, "DD-r²SCAN": 1.02, "HISS": 0.8, "r²SCAN": 0.72}, "its_width_at_0_K_eV": {"DD-r²SCAN": 0.64}, "absorbed_light_that_frees_the_carrier_eV": {"HSE06": 2.93, "DD-r²SCAN": 3.32, "HISS": 3.22}, "doubts_on_the_cross_section": "The coupling along the line is very weak, as it is where symmetry forbids it, so other vibrations, or a band just past the edge, may carry the capture. An attractive centre often captures much faster through its hydrogen-like states.", "direct_multiphonon_cross_section_at_300_K_cm²": {"HSE06": 6.1e-21, "DD-r²SCAN": 6.8e-22, "HISS": 4.7e-21, "r²SCAN": 5.1e-21}, "its_range_among_the_hybrids_in_decades": 1.0, "in_HSE06": {"coupling_eV_per_u½Å": 0.0, "coupling_taken_at": "Fe_Ge(0)", "Sommerfeld_factor_at_300_K": 14.0, "coefficient_at_300_K_cm³_per_s": 6.3e-14, "cross_section_cm²": {"150 K": 9.8e-21, "450 K": 5.7e-21}, "its_activation_energy_near_300_K_eV": -0.01}}, "agreement_between_methods": {"the_level_lies": {"in the gap's lower half": "HSE06, DD-r²SCAN and HISS", "in the gap's upper half": "r²SCAN"}, "the_lower_barrier_on_the_curves_is": {"neither, within 0.05 eV or both too high": "HSE06", "the hole's": "DD-r²SCAN and HISS", "the electron's": "r²SCAN"}, "the_electron's_capture_is": {"inverted": "HSE06, DD-r²SCAN and HISS", "not inverted": "r²SCAN"}, "the_hole's_capture_is": {"inverted": "HSE06, DD-r²SCAN, HISS and r²SCAN"}, "range_of_λ_among_the_hybrids_as_percent_of_its_mean": 9}, "atoms_in_HSE06": {"orbital_that_takes_the_carrier": "By Löwdin's projections at x = 0.5 and one k-point, which can make like atoms differ, it has 50% on Fe1 (mostly d), 13% on O5 (mostly p) and 13% on O6 (mostly p), and 1% on the half of the atoms that is furthest from the defect.", "bonds_and_near_distances_that_change_most_Å_from_0_to_-1": ["O5–Fe1 1.878 → 2.013", "O6–Fe1 1.878 → 2.013", "Ge2–O5 1.894 → 1.815", "O5–Ge1 1.894 → 1.815", "O6–Ge3 1.894 → 1.815", "O6–Ge4 1.894 → 1.815"], "columns": "atom | place at x = 0, in Å from the defect's middle | move to x = 1, in Å | moments at x = 0 and 1, in μB | Bader charges likewise", "nearest_atoms": ["Fe1 | 0.00 0.00 0.00 | 0.00 0.00 0.00 | 1.86 2.71 | 1.94 1.82", "O1 | 0.85 0.85 -1.43 | 0.01 0.01 -0.03 | 0.02 0.02 | -1.20 -1.26", "O2 | -0.85 -0.85 1.43 | -0.01 -0.01 0.03 | 0.02 0.02 | -1.20 -1.26", "O3 | -0.85 -0.85 -1.43 | -0.01 -0.01 -0.03 | 0.02 0.02 | -1.20 -1.26", "O4 | 0.85 0.85 1.43 | 0.01 0.01 0.03 | 0.02 0.02 | -1.20 -1.26", "O5 | -1.33 1.33 0.00 | -0.10 0.10 0.00 | 0.02 0.08 | -1.21 -1.30", "O6 | 1.33 -1.33 0.00 | 0.10 -0.10 0.00 | 0.02 0.08 | -1.21 -1.30", "Ge1 | -2.20 2.20 1.44 | -0.02 0.02 -0.01 | 0.00 0.01 | 2.63 2.63", "Ge2 | -2.20 2.20 -1.44 | -0.02 0.02 0.01 | 0.00 0.01 | 2.63 2.63", "Ge3 | 2.20 -2.20 -1.44 | 0.02 -0.02 0.01 | 0.00 0.01 | 2.63 2.63", "Ge4 | 2.20 -2.20 1.44 | 0.02 -0.02 -0.01 | 0.00 0.01 | 2.63 2.63", "O7 | -3.04 3.04 0.00 | -0.06 0.06 0.00 | 0.00 0.01 | -1.31 -1.32"]}, "curves_in_HSE06": {"columns": "x | Q in u½Å | the cell's energy in eV above its own minimum, of Fe_Ge(0) | of Fe_Ge(-1). Brackets mark a point that the curve leaves out, as one charge's electrons are changing their state there or before it, and a dash one that wasn't obtained.", "points": ["-1.72 | -2.14 | 2.625 | –", "-1.29 | -1.61 | 1.418 | (4.071)", "-0.87 | -1.08 | 0.613 | 2.928", "-0.43 | -0.54 | 0.147 | 1.695", "0.00 | 0.00 | 0.000 | 0.818", "0.25 | 0.31 | 0.047 | 0.457", "0.50 | 0.62 | 0.186 | 0.202", "0.75 | 0.93 | 0.415 | 0.050", "1.00 | 1.24 | 0.731 | 0.000", "1.42 | 1.76 | 1.445 | 0.139", "1.86 | 2.32 | 2.466 | 0.600", "2.32 | 2.88 | (3.114) | 1.403", "2.79 | 3.47 | – | 2.605"]}, "host_crystal": {"primitive_cell_Å": ["0.0000 0.0000 2.8701", "4.4116 0.0000 0.0000", "0.0000 4.4116 0.0000"], "supercell_matrix": [[3, 0, 2], [-3, 2, 0], [-3, 0, 2]], "nearest_image_Å": 12.3, "means_over_directions_in_r²SCAN": {"optical_permittivity": 4.02, "static_permittivity": 13.1, "mean_longitudinal_optical_phonon_meV": 91}, "masses_of_one_band_and_valley_in_HSE06": {"electron": {"density_of_states": 0.27, "harmonic_mean": 0.27}, "hole": {"density_of_states": 1.3, "harmonic_mean": 1.3}}}, "notes_on_the_results": {"notes_with_values_in_HSE06_unless_they_name_another_method": ["At the other charge's structure Fe_Ge(0) has a lower electronic state than the one whose values are given: by 0.14 eV in HSE06 (net spin 4 μB), 0.50 eV in DD-r²SCAN (net spin 4 μB) and 0.17 eV in HISS (net spin 4 μB).", "This Fe_Ge(-1) lies 0.54 eV above the lowest that was found at that charge, which has a net spin of 5 μB against this one's 3. The level between the two charges' lowest states is at 1.25 eV from the valence band's edge.", "At its own structure Fe_Ge(-1) has a lower electronic state than the one whose values are given: by 0.36 eV in HSE06 (net spin 5 μB), 0.82 eV in DD-r²SCAN (net spin 5 μB), 0.36 eV in HISS (net spin 5 μB) and 0.23 eV in r²SCAN (net spin 5 μB).", "At the other charge's structure Fe_Ge(-1) has a lower electronic state than the one whose values are given: by 0.27 eV in HSE06 (net spin 1 μB), 0.63 eV in DD-r²SCAN (net spin 5 μB), 0.30 eV in HISS (net spin 1 μB) and 0.47 eV in r²SCAN (net spin 1 μB).", "One carrier changes the net spin by only 1 μB, so no single capture joins the two charges' lowest states."]}, "run_times": ["HSE06 relaxation and search for lower electronic states in our DFT code, 4 runs (144 atoms): 26 to 36 s each on one H100.", "HSE06 in our DFT code: both charges' relaxations, the points of both curves, and the searches for lower electronic states (144 atoms): 240 s on one H100.", "HSE06 relaxation of the perfect supercell, and band edges in the primitive cell, in our DFT code (144 atoms): 15 s on one H100.", "HSE06 electron–phonon couplings with the band edges in our DFT code (144 atoms): 148 s on one H100.", "DD-r²SCAN in our DFT code: both charges' relaxations, the points of both curves, and the searches for lower electronic states (144 atoms): 295 s on one H100.", "DD-r²SCAN relaxation of the perfect supercell, and band edges in the primitive cell, in our DFT code (144 atoms): 16 s on one H100.", "HISS in our DFT code: both charges' relaxations, the points of both curves, and the searches for lower electronic states (144 atoms): 299 s on one H100.", "HISS relaxation of the perfect supercell, and band edges in the primitive cell, in our DFT code (144 atoms): 26 s on one H100.", "r²SCAN in our DFT code: both charges' relaxations, the points of both curves, and the searches for lower electronic states (144 atoms): 993 s on 32 vCPUs (AMD EPYC 9755).", "r²SCAN relaxation of the perfect supercell, and band edges in the primitive cell, in our DFT code (144 atoms): 33 s on 32 vCPUs (Intel Xeon)."]}